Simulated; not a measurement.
{"what": "One C atom of 25 eV hits a rearranged form of bare β-Si₃N₄(0001), along the normal, as an ion from a plasma would", "aimed_at": "a point 0.1 Å from the highest Si atom", "series": "Other records change one of the energy, the projectile, the angle, the aim and the surface.", "method": "Born–Oppenheimer dynamics on r²SCAN forces from plane-wave PAW DFT in VASP, at a cutoff of 400 eV, with the PAW files Si_GW, N_GW_new, H_GW and C_GW_new, the Γ point, Gaussian smearing of 0.08 eV and no dipole correction. Our script moved the atoms by velocity Verlet, with a varying time step. The slab was relaxed in r²SCAN, to forces of 0.02 eV/Å, and starts at rest, with no thermal or zero-point motion. The C arrives as a neutral atom with 25 eV far from the surface, and stands for an ion that has been neutralised on its way in. It starts spin-polarised, and the total spin is free to change. A lower spin is tried as it nears an atom, and is taken once it's the lower state, with the difference going into the projectile's motion. The atoms at the slab's back are on weak springs, with friction and a mass of at least 16 daltons, so that they take up the shock as a deep solid would. Atoms over 4.9 Å to the side of the first contact have a weaker friction, which takes up what would have spread sideways, unless the projectile has touched them or they're off their sites. Spin-polarised states are tried as atoms come loose. They're also tried every 70 steps while a bond is broken. From 75 fs on, up to 32 more trials come every four steps while a recoil of B, C, N, O, S, Se, Mo or W that has been torn from its bonds has no moment, or has come back with a high spin (when a lower one is tried), and up to 20 of them every ten steps while a bond is broken and there's no spin. A torn recoil counts as loose. If a trial's state is lower, and the atom or group that gains the moment is loose, that gets the difference back as motion, having been pulled back by too high a state. Otherwise the difference is lost. Whatever comes clear of the slab is taken out of the cell, and its energy is corrected for the rest of its way by calculating it and the slab apart. The run ends 60 fs after the last atom had 1 eV or was on its way out, or at a limit of time or steps. It goes on for up to 510 fs after the hardest collision while a halogen, or a projectile heavier than He, is driven in and most of the energy is potential, since it may then rebound. If a bond has changed, an atom other than H is over 2 Å from its place, or the slab has gained or lost an atom, it's then relaxed with its back held, which is a sudden quench. In the energy's account and the table of steps, what can't get away counts as it was when taken out.", "surface": "The slab was cut from the bulk crystal, with five atomic planes. Its lowest layers are held at the bulk's places, and their cut bonds are capped with H. Its top was annealed with the learned potential PET-MAD-S 1.6, and r²SCAN+rVV10 then chose among several forms. This is the cleaved face, whose threefold Si and twofold N atoms have states in the gap. The crystal's own narrow channels run straight through the slab, to its held back. All that, and any count in its name, describes the surface as it was first made. A further search with nothing added, on learned potentials and then in DFT, found a rearranged form, which is the start here. Its energy against the first, in eV a cell, is -1.51 in r²SCAN+rVV10, -1.93 in RPBE and -1.71 in rev-vdW-DF2. Back bonds broken: 3 Si–N. New ones: 9 Si–N. Pairs of tetrahedra that share an edge, which may be unusually reactive: 9, against 0 at first. A real surface needn't have this form. The cell is Si₄₅N₆₀H₁₈, over 150 Å², and 7.5 Å thick. Here only 60 atoms count as its back, and the rest are free.", "known_errors": "This is one trajectory, and no yield or mean. The first collision changes smoothly with the aim and the energy, but what leaves and what damage stays can change wholly with a shift of a few tenths of an Å, as a real surface's vibrations would bring. The surface is undamaged, where one under a plasma is soon disordered. The electrons stay in their ground state, so an ion's neutralisation energy and any heating of the electrons are left out. Along the part of its path that lies no more than 1 Å outside the slab, Lindhard and Scharff's formula puts the projectile's loss to them at 0.7 eV (3% of its energy), which is only a rough guide for so slow an atom, and ignores the slab's gap, which should lessen it. A real atom needs spin–orbit coupling to change its total spin, and so may well keep it through a collision in which this one loses it. The usual cells' sizes and frictions were tested with the learned potential NEP89 and a ZBL repulsion, on 780 impacts of Ar at 25 to 75 eV on 13 surfaces, against cells of about 800 to 1,500 atoms, which for the amorphous ones were wider but no deeper. The projectile's fate was the same in 97%, and the energy that it kept differed by a mean 0.4% of the impact's. Where either cell lost an atom off its top, both lost as many in about 70%. The counts of broken bonds differed by 28% of their mean. This sort of impact hasn't been checked against measurements.", "doubts": ["Some of these results are doubtful; see the notes after them."], "depths": "Depths count down from the host's top, which is the highest atom of its own elements in the slab at rest, outside any loose molecule, and are negative above that. Bonds are judged by distance.", "first_atoms_near_the_line_of_flight_in_r²SCAN": [{"atom": "Si", "depth_Å": 0.61, "off_the_line_by_Å": 0.1, "bonded_to": "4 N", "its_shortest_bond_Å": 1.68, "Bader_charge_e": 3.01}, {"atom": "N", "depth_Å": 0.0, "off_the_line_by_Å": 1.66, "bonded_to": "2 Si", "its_shortest_bond_Å": 1.63, "Bader_charge_e": -2.14}, {"atom": "N", "depth_Å": 0.46, "off_the_line_by_Å": 1.78, "bonded_to": "3 Si", "its_shortest_bond_Å": 1.74, "Bader_charge_e": -2.22}, {"atom": "N", "depth_Å": 0.78, "off_the_line_by_Å": 1.71, "bonded_to": "3 Si", "its_shortest_bond_Å": 1.73, "Bader_charge_e": -2.25}], "the_hardest_collision": {"about": "The step with the greatest force on the projectile, before anything had left. Its potential energy counts from the slab at rest and the projectile far away, and is a single point in each method on r²SCAN's structures.", "fs": 13.5, "depth_Å": -0.46, "nearest_atom": "Si", "distance_Å": 1.14, "r²SCAN_force_eV_per_Å": 91.0, "the_projectile's_kinetic_energy_eV": 1.61, "potential_energy_eV": {"r²SCAN": 17.83, "r²SCAN+rVV10": 17.74, "PBEsol": 16.69, "RPBE": 17.84}, "the_methods'_spread": "1.15 eV, which is 5% of the impact's energy"}, "afterwards": {"about": "The slab was relaxed in r²SCAN to forces of 0.05 eV/Å, which can leave a few tenths of an eV of strain. The lasting energy is that of this slab, and of each atom or group that was taken out, relaxed and at rest, over the untouched slab's and the free projectile's. The other methods' are single points on r²SCAN's structures.", "methods_on_its_sign": "they agree", "starting_places_with_no_like_atom_within_1_Å": "1 Si and 1 N", "net_moment_before_and_after_μB": [0.0, 1.0], "the_furthest_moves_of_over_1_Å": ["Si from -2.83 0.76 -0.66 to -4.12 1.46 -0.42"]}, "starting_structure": {"about": "36 atoms at and beneath the first contact, relaxed in r²SCAN. All places are in Cartesian Å, with x and y from the aim, and z from the host's top. The line of flight crosses x = y = 0 at z = -0.61.", "cell": [[-6.579, 11.395, 0.0], [-13.158, 0.0, 0.0], [0.0, 0.0, 21.5]], "r²SCAN_gap_on_these_k-points_eV": 3.24, "atoms": ["N -1.66 -0.15 0.00", "N 1.42 1.08 -0.46", "N -2.75 2.45 -0.53", "N 3.83 -1.34 -0.53", "Si -0.09 -0.03 -0.61", "Si -2.83 0.76 -0.66", "Si 3.75 -3.03 -0.66", "N 1.02 -1.37 -0.78", "Si 2.49 -0.23 -0.90", "N -0.08 3.37 -1.71", "N -0.08 -4.23 -1.71", "Si 0.83 -2.71 -1.86", "Si 0.83 4.89 -1.86", "N -4.08 0.49 -1.88", "N 2.50 -3.31 -1.88", "N 2.50 4.29 -1.88", "Si -1.80 3.04 -1.93", "Si 4.78 -0.76 -1.93", "Si -1.80 -4.55 -1.93", "Si 0.87 1.90 -1.94", "N 3.69 0.58 -1.99", "N -2.89 -3.22 -1.99", "N -0.31 0.67 -2.19", "N 0.24 -1.99 -3.36", "Si -3.06 -2.25 -3.39", "N 1.83 1.86 -3.40", "Si 3.52 1.55 -3.39", "N -2.30 2.14 -3.40", "N -2.26 -0.73 -3.42", "Si -0.58 -0.43 -3.44", "Si -3.27 0.68 -3.44", "Si 3.31 -3.12 -3.44", "N -0.09 0.39 -4.86", "Si 0.93 1.79 -4.86", "Si 0.56 -2.84 -4.86", "N -0.11 3.16 -4.86"]}, "notes_on_the_results": {"doubts": ["The CN that was too slow to get away was taken out all the same, so the slab afterwards lacks it."]}, "run_times": ["r²SCAN relaxation in VASP (123 atoms): 603 s on 32 vCPUs (Intel Xeon).", "single points of a free atom or molecule in VASP, in several spin states (r²SCAN), 2 runs (1 to 2 atoms): 41 to 71 s each on 16 vCPUs (Intel Xeon).", "a leg of a r²SCAN trajectory in VASP, 10 runs (124 atoms): 1,325 to 7,714 s each on 32 vCPUs (AMD EPYC, Intel Xeon).", "single points in VASP (r²SCAN, r²SCAN+rVV10, PBEsol, RPBE), 3 runs (122 to 124 atoms): 284 to 348 s each on 32 vCPUs (AMD EPYC, Intel Xeon).", "single points of a free atom or molecule in VASP, in several spin states (r²SCAN, r²SCAN+rVV10, PBEsol, RPBE), 2 runs (1 to 2 atoms): 68 to 85 s each on 16 vCPUs (AMD EPYC, Intel Xeon).", "r²SCAN relaxation in VASP, after an impact (122 atoms): 1,586 s on 32 vCPUs (AMD EPYC).", "r²SCAN relaxation in VASP, after an impact (2 atoms): 100 s on 4 vCPUs (AMD EPYC).", "r²SCAN single point in VASP, with Bader's charges by critic2 (123 atoms): 191 s on 32 vCPUs (Intel Xeon)."]}